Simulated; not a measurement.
{"formula": "PdAu2", "space_group": "C2/m", "property": "orbital make-up of the electronic states", "method": {"name": "r²SCAN, with Löwdin's projections of the states", "program": "our DFT code", "known_error": "In our tests on 61 crystals, our DFT code and VASP agreed within 0.05 eV on a centre and 1 point on a share nine times in ten, but another choice of orbitals often changes a share by 10 to 60% of itself, and typically moves a centre by 0.1 eV, or by 0.3 for an early metal's d and 0.7 for a metal's p."}, "notes": ["Our DFT code projects the states on free atoms' orbitals, made orthogonal by Löwdin's method, and our own script averages over energy, so counts and shares are approximate.", "A shell's centre is the mean energy of the middle 80% of its filled states, over all its element's atoms, and its marks are the means around their 10% and 90% points. Its count includes its share of the bonds, so a formally empty shell has one too.", "Energies are from the Fermi level, and states are counted down to −12 eV. A shell may have gaps between its marks, so its centre is a mean and needn't be a level. Weight in a distant band can pull a mark far out, and the centre too.", "Densities of states are of both spins, and are converged to about 5%, except beside narrow peaks and in dips. Those at the Fermi level are averaged over about 0.1 eV, so beside a steep edge they take in its tail.", "These states are calculated without spin–orbit coupling, which would split Au 5d."], "caution": "Some of these results are doubtful; see the notes after them.", "structure": {"cell": {"a": 8.844, "b": 4.116, "c": 5.689, "beta": 105.87}, "sites": [["Pd", "4i", 0.3329, 0, 0.1674], ["Au", "2a", 0, 0, 0], ["Au", "2c", 0, 0, 0.5], ["Au", "4i", 0.3332, 0, 0.6717]], "relaxed_in": "r²SCAN", "starting_structure": "a calculated one from the Alexandria database"}, "values": {"filled_shells": {"Pd 4d": {"electrons_per_atom": 9.5, "centre_eV": -2.03, "lower_mark_eV": -4.8, "upper_mark_eV": -0.7}, "Au 5d": {"electrons_per_atom": 9.7, "centre_eV": -4.05, "lower_mark_eV": -5.9, "upper_mark_eV": -1.6}}, "states_at_the_fermi_level_per_eV_per_atom": 0.32, "mean_states_per_eV_per_atom_in_ranges_from_the_fermi_level": {"−1.5 to 0 eV": 1.34, "−0.3 to 0 eV": 0.32, "0 to 0.3 eV": 0.3, "0 to 1.5 eV": 0.26}, "shares_at_the_fermi_level_percent": {"Pd 4d": 32, "Au 5d": 24, "the rest": 44}, "states_at_the_fermi_level_per_eV_per_atom_of_its_element": {"Pd 4d": 0.3, "Au 5d": 0.11}}, "ground_state": {"method": "r²SCAN", "program": "our DFT code", "energy_above_hull_meV_per_atom": 5, "magnetic_order": "none"}, "notes_on_the_results": {"notes": ["Within 1.5 eV of the Fermi level the density of states, per eV and atom and averaged over about 0.1 eV, is highest (1.98) at −1.10 eV. Within 1.5 eV of the Fermi level it is lowest (0.25) at +1.25 eV.", "The rest of the states lies in shells that aren't named, such as most elements' outer s, or in no orbital, as between the atoms. At the Fermi level it is so large that the named shells are a poor description. Most metals' empty p shells aren't projected on, so their neighbours' counts and shares take in part of that weight."]}, "run_times": {"this_property": ["Our DFT code, r²SCAN single point with density of states (6 atoms, 700 k-points, 3,888-point k-mesh for the density of states): 24 s on 16 vCPUs (AMD EPYC)."]}}